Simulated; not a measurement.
{"material": "amorphous In₃₅Zn₂₆W₂₀Sn₁₉ oxide", "nominal_atomic_percent": {"In": 12.66, "O": 63.83, "Sn": 6.87, "W": 7.23, "Zn": 9.4}, "how_its_cells_were_made": "The learned potential PET-MAD-S 1.6 cooled 6 melts of about 100 atoms (starting temperature 2800 to 4100 K) at 62 to 89 K/ps, with its pressure corrected to DFT's, to 45% of their starting temperature, and then to 300 K in a few ps. VASP, in r²SCAN+rVV10 without spin, then relaxed each glass's atoms and volume at 0 K. Springs kept the hot anions from pairing. So fast a quench leaves more disorder than a real glass has, and the composition may really crystallise or unmix.", "cell": "Number 1 of 6. One cell's values scatter about the glass's.", "atoms_in_the_cell": {"In": 12, "O": 62, "Sn": 7, "W": 7, "Zn": 9}, "structure": {"method": "A learned potential's quench, last relaxed in r²SCAN+rVV10 by our DFT code.", "cubic_cell_side_angstrom": 10.671, "positions_angstrom": {"In": [[0.6, 1.58, 6.44], [7.74, 5.29, 8.85], [10.51, 6.95, 7.66], [1.18, 2.31, 2.65], [2.75, 1.88, 8.95], [6.13, 10.19, 4.04], [1.34, 9.91, 2.16], [3.57, 1.78, 4.54], [7.16, 5.41, 2.17], [8.44, 10.52, 1.44], [4.67, 7.19, 7.33], [2.34, 7.72, 10.1]], "O": [[9.2, 9.23, 10.59], [8.77, 5.5, 4.27], [6.59, 7.88, 0.0], [3.07, 6.17, 3.92], [2.76, 0.81, 2.29], [10.45, 0.72, 2.3], [1.15, 6.52, 0.69], [3.45, 0.75, 10.53], [3.21, 3.91, 9.1], [1.97, 3.29, 6.94], [4.83, 1.67, 8.06], [5.09, 1.65, 3.02], [10.19, 8.67, 2.54], [1.41, 6.15, 6.46], [4.81, 3.05, 5.78], [7.64, 0.75, 3.27], [7.14, 9.09, 2.34], [8.85, 5.75, 6.86], [3.72, 5.12, 1.13], [8.9, 6.56, 1.93], [3.76, 5.35, 6.54], [5.27, 2.45, 0.69], [5.8, 6.75, 5.58], [5.87, 4.34, 3.49], [9.85, 0.19, 5.62], [9.13, 6.85, 9.45], [8.84, 2.77, 4.38], [3.04, 8.1, 6.02], [8.47, 1.42, 0.05], [3.97, 8.19, 0.62], [5.87, 10.49, 0.56], [3.47, 6.42, 8.88], [9.12, 4.06, 9.94], [0.73, 2.41, 9.6], [6.74, 7.14, 8.09], [6.94, 1.25, 6.54], [6.82, 9.39, 5.95], [4.65, 9.76, 2.52], [7.33, 3.81, 6.15], [2.86, 3.54, 3.22], [7.84, 3.47, 1.91], [9.75, 2.96, 7.07], [1.33, 9.43, 0.2], [5.66, 6.9, 2.41], [1.51, 1.48, 4.59], [2.03, 8.69, 3.68], [8.94, 8.51, 7.33], [4.33, 9.16, 8.06], [4.56, 0.1, 5.39], [0.67, 6.24, 3.43], [0.3, 4.14, 5.06], [0.73, 3.96, 1.54], [6.49, 4.94, 10.64], [5.72, 4.51, 8.11], [0.07, 7.74, 5.14], [1.1, 8.44, 8.44], [7.36, 2.7, 8.73], [9.81, 0.43, 8.28], [0.9, 5.35, 8.73], [7.1, 10.16, 8.48], [1.99, 0.54, 7.56], [8.33, 7.99, 4.44]], "Sn": [[5.43, 10.58, 7.24], [2.05, 5.32, 2.19], [7.19, 2.97, 0.12], [7.58, 7.34, 6.17], [8.41, 10.49, 6.89], [9.47, 2.27, 9.04], [7.85, 8.47, 9.26]], "W": [[4.52, 0.76, 1.3], [5.58, 8.38, 1.43], [9.69, 7.24, 3.51], [2.39, 4.86, 7.65], [6.05, 3.02, 7.12], [9.29, 4.14, 5.45], [1.93, 7.32, 4.82]], "Zn": [[6.97, 2.63, 3.46], [0.43, 4.32, 10.34], [4.54, 3.7, 2.19], [0.17, 9.94, 9.46], [9.45, 0.92, 3.95], [4.8, 5.24, 4.8], [4.55, 5.09, 10.05], [10.05, 7.37, 0.48], [2.47, 9.41, 7.38]]}}, "density": {"method": "The volume that VASP's r²SCAN+rVV10 gave after the learned potential's quench.", "known_error": "It was 4% from the measured density (root mean square) in 45 oxide glasses and dense films.", "g_per_cm3": 6.94}, "thermal_conductivity": {"method": "Calculated by the harmonic theory of Allen and Feldman, in r²SCAN+rVV10 without spin, by our plane-wave PAW DFT code. That relaxed the cell's atoms again at its volume, to 0.003 eV/Å, and found its force constants by perturbation theory, at 500 eV and Γ. They were interpolated to 4×4×4 wavevectors, with the long-ranged forces of the Born charges. A mode's diffusivity sums its couplings to the others by the heat flux, and we gave that sum's delta function a Gaussian's standard deviation of 1.1 meV, which is four spacings of the lower half of the modes. The modes have Bose–Einstein statistics, and the structure is frozen at every temperature. Anharmonicity, the long free paths of sound waves, any electrons' heat and a film's interfaces are left out.", "known_error": "It usually reads low, and it failed its check on films. For about 55 bulk oxide glasses at room temperature, it gave a median 0.8 of the measured value, and 0.65 to 1.1 for eight in ten. About a quarter of those were measured as diffusivities, which we multiplied by our own heat capacities. For 19 oxide and nitride films the median was 0.8 too, but that range was 0.5 to 1.6, and it predicted the changes between one laboratory's films no better than assuming none. In–Zn and In–Ga–Zn oxides read 0.45 to 0.75, and no oxide of Hf or Zr could be checked. Other temperatures are nearly unchecked, and the cold values can be much lower still, as Si₃N₄'s was at 100 K.", "at_300_k_w_per_m_k": 0.739, "along_x_y_and_z_at_300_k_w_per_m_k": [0.76, 0.756, 0.7], "by_temperature_w_per_m_k": {"100 K": 0.414, "150 K": 0.543, "200 K": 0.633, "250 K": 0.695, "300 K": 0.739, "400 K": 0.793, "500 K": 0.822, "600 K": 0.84}}, "dielectric_response": {"method": "Perturbation theory in r²SCAN+rVV10 by our DFT code, on a shifted 2×2×2 mesh, with the ions' part from the harmonic modes at Γ. One soft mode can dominate that part in a cell.", "known_error": "These weren't themselves checked against measurements. In 356 oxide cells both constants were a median 2% above those of a method in VASP, whose static constant erred by about 25% against measured oxides. That one was 1.6 to 1.8 times too high for five of nine films with much La or Zr, and only 0.4 to 0.6 of the four highest measured constants, those of Nb₂O₅, SrTa₂O₆, LaLuO₃ and a bismuth borate.", "electronic_dielectric_constant": 4.43, "static_dielectric_constant": 19.0, "mean_born_charges_e": {"In": 3.49, "O": -2.17, "Sn": 4.12, "W": 6.15, "Zn": 2.29}}, "run_times": ["r²SCAN+rVV10 relaxation, perturbation theory with a field and Allen–Feldman sums in our DFT code (97 atoms): 547 s on 16 vCPUs (AMD EPYC)."]}